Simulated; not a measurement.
{"formula": "TaCoRuSn", "space_group": "F-43m", "property": "band gap", "method": {"name": "HSE06, without phonons or spin–orbit coupling", "program": "dft", "known_error": "In our tests on 44 magnetic insulators of 3d metals, HSE06 missed the measured gap, mostly an edge of absorption, by 0.7 eV on average, and was usually too wide."}, "notes": ["The least direct gap is taken within one spin.", "HSE06's band edges were sought on its k-mesh, at points where the ground state's bands lie at or near their edges, and where its own levels pointed to a narrower gap. So a place that symmetry doesn't fix is usually taken from those bands, and is only rough.", "HSE06 can open a false gap in a magnetic chalcogenide, pnictide or intermetallic compound of V, Cr, Fe, Co or Ni that is really a metal, or make a real gap far too wide: in one of our tests three times the measured one.", "Spin–orbit coupling, which is left out, may change this gap.", "Coordinates of k are in the reciprocal axes of the conventional cell.", "The remaining notes are on the crystal's structure and ground state.", "r²SCAN puts the magnetic metals Cr, Fe and Co too low in energy beside many of their compounds, so one that has been made can seem unstable, most of all where that element is among its competing phases.", "r²SCAN can choose the wrong magnetic order, or give one to a crystal that really has none."], "values": {"band_gap_eV": 0.88, "gap_type": "indirect", "valence_top_at": "L", "conduction_bottom_at": "X", "least_direct_gap_eV": 1.8, "least_direct_gap_at": "near k = (0.67, 0.67, 0)", "band_gap_with_spin_orbit_eV": null}, "structure": {"cell": {"a": 6.274}, "sites": [["Ta", "4a", 0, 0, 0], ["Co", "4c", 0.25, 0.25, 0.25], ["Ru", "4d", 0.75, 0.75, 0.75], ["Sn", "4b", 0.5, 0.5, 0.5]], "relaxed_in": "r²SCAN", "starting_structure": "a calculated one from the Open Quantum Materials Database"}, "ground_state": {"method": "r²SCAN", "program": "dft", "energy_above_hull_meV_per_atom": 22, "band_gap_eV": 0.37, "band_gap_with_spin_orbit_eV": 0.34, "magnetic_order": "ferromagnetic"}, "notes_on_the_results": {"notes": ["Both edges belong to the majority spin.", "HSE06 with spin–orbit coupling isn't set up here for magnets. The change that the coupling makes in r²SCAN would leave a gap of 0.85 eV, but what it does to this partly filled shell there needn't hold in HSE06."]}, "run_times": {"this_property": ["HSE06 single point with band energies (4 atoms, 5×5×5 k-mesh, bands at 5 k-points, spin-polarised): 15 s on 16 vCPUs (AMD EPYC).", "HSE06 single point (4 atoms, 5×5×5 k-mesh, spin-polarised): 13 s on 16 vCPUs (AMD EPYC).", "Together these used 7.5 vCPU-minutes."]}}